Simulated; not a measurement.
{"formula": "Sc4NbRu5", "space_group": "P4/mmm", "property": "electron–phonon coupling and superconductivity", "method": {"name": "Harmonic phonons and their coupling to the electrons by linear response in r²SCAN, without spin–orbit coupling, and then the isotropic Eliashberg equations, with an assumed μ* of 0.13, the conventional value (arXiv:cond-mat/9604124), which we take at the phonons' root mean square energy", "program": "dft", "known_error": "In our tests on 39 superconductors it gave 0.3 to 5.5 times the measured transition temperature, and typically 1.3 times, on 20 its λ was typically 1.5 times the value inferred from experiment, and a few metals that hardly superconduct, or don't, got transitions of up to 12 K."}, "notes": ["The mesh of phonons stands for a supercell 13 Å wide. The electrons' smearing of 0.4 eV, with which the phonons were calculated, can hide a weak charge-density wave. For the sums over the Fermi surface, the phonons and their coupling were interpolated onto a much denser mesh.", "With an eighth of the points on the mesh for the Fermi surface, λ comes out within 1%. The full mesh's density of states is within 3% of the converged one. The phonons' own mesh wasn't refined. At q = (0, 0, 0.5), q = (0.5, 0, 0.5) and q = (0.5, 0.5, 0.5) in the reciprocal axes of the cell that is given, where a distortion would double the primitive cell, the phonons are merely interpolated, so an instability there could be missed.", "A transition temperature of zero means that none was found down to 0.1 K."], "values": {"electron_phonon_coupling_lambda": 0.22, "lambda_by_the_element_that_moves": {"Sc": 0.08, "Nb": 0.02, "Ru": 0.12}, "three_lowest_branches_share_of_lambda_percent": 22, "most_strongly_coupled_share_of_the_zone_that_gives_half_of_lambda_percent": 45, "superconducting_temperature_K": 0.0, "superconducting_temperature_at_other_mu_star_K": {"0.10": 0, "0.16": 0}, "superconducting_temperature_anisotropic_K": 0.0, "sommerfeld_coefficient_with_phonon_enhancement_mJ_per_K2_per_mol_of_formula_units": 14, "states_of_both_spins_at_fermi_level_per_eV_per_atom": 0.48, "plasma_energy_eV": 5.8, "root_mean_square_fermi_speed_1e6_m_per_s": 0.65, "coupling_weighted_logarithmic_mean_phonon_energy_meV": 19, "coupling_weighted_root_mean_square_phonon_energy_meV": 22, "lambda_times_mean_square_phonon_energy_meV2": 110, "phonon_energy_below_which_half_of_lambda_lies_meV": 19, "highest_phonon_energy_meV": 40}, "structure": {"cell": {"a": 3.179, "c": 16.025}, "sites": [["Sc", "2g", 0, 0, 0.2028], ["Sc", "2g", 0, 0, 0.4006], ["Nb", "1a", 0, 0, 0], ["Ru", "1d", 0.5, 0.5, 0.5], ["Ru", "2h", 0.5, 0.5, 0.0934], ["Ru", "2h", 0.5, 0.5, 0.2979]], "relaxed_in": "r²SCAN", "starting_structure": "a calculated one from the Alexandria database"}, "ground_state": {"method": "r²SCAN", "program": "dft", "energy_above_hull_meV_per_atom": 22, "magnetic_order": "none"}, "run_times": {"this_property": ["r²SCAN single point, 2 runs (10 atoms): 5 s (50 k-points) and 28 s (512 k-points) on 4 vCPUs.", "r²SCAN relaxation (10 atoms, 288 k-points, 4 steps): 12 s on 16 vCPUs (Intel Xeon).", "r²SCAN DFPT electron–phonon coupling with its ground state, Boltzmann resistivity and Eliashberg equations (10 atoms, 432 k-points, 16-point q-mesh, 8,192-point fine k- and q-mesh): 25 min on 60 vCPUs (Intel Xeon).", "Together these used 25 vCPU-hours."]}}